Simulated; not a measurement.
{"formula": "Cs2AgInCl6", "space_group": "Fm-3m", "property": "an insulator's quasiparticle gap, as photoemission measures it", "method": {"name": "a repeat of G₀W₀, starting from the crystal as relaxed in r²SCAN+rVV10", "program": "VASP 6.6.1", "settings": {"start": "r²SCAN"}, "as_run": ["G₀W₀ was repeated only on a coarser k-mesh and with the smaller bases, with no estimate of the repeat's own error. The corrections for finer meshes and for the largest basis are our DFT code's in both results, and are unchecked."], "by_quantity": ["band gap, least direct gap: G₀W₀ from r²SCAN"], "the_first_calculation_in_general": "One step of many-body perturbation theory corrects a starting functional's band edges for screened exchange and correlation. Excitons, phonons and spin–orbit coupling, which usually lower absorption edges, are left out. Started from r²SCAN it averaged 0.1 eV above 24 simple solids' measured gaps, and started from HSE06 0.3, scattering by 0.2. From r²SCAN, shallow filled d levels left gaps too narrow, by 1.4 eV in CuCl and 0.5 in ZnO, probably partly because our basis is incomplete. Our DFT code calculates the quasiparticle levels. Our own scripts extrapolate them in plane waves and k-points, interpolate the corrections onto the crystal's denser bands, and for heavy atoms may estimate spin–orbit coupling from its effect in r²SCAN."}, "notes": ["VASP repeated G₀W₀ from r²SCAN on the ground state's structure, with its own PAW files, on 8 k-points. VASP also repeated the runs that extrapolate the basis, up to a cutoff of 165 eV in the screening, on a coarse mesh. The corrections for finer meshes and higher cutoffs are our DFT code's."], "caution": "Some of these results are doubtful; see the notes after them.", "structure": {"cell": {"a": 10.423}, "sites": [["Cs", "8c", 0.25, 0.25, 0.25], ["Ag", "4a", 0, 0, 0], ["In", "4b", 0.5, 0.5, 0.5], ["Cl", "24e", 0.2576, 0, 0]], "relaxed_in": "r²SCAN+rVV10", "starting_structure": "a measured one from the Crystallography Open Database"}, "values": {"band_gap_by_G₀W₀_from_r²SCAN_in_eV": 3.09, "least_direct_gap_by_G₀W₀_from_r²SCAN_in_eV": 3.09, "excess_of_the_least_direct_gap_over_the_band_gap_by_G₀W₀_from_r²SCAN_in_eV": 0}, "notes_on_the_results": {"notes": ["Band gap by G₀W₀: 3.09 eV with VASP's runs in place of those of our DFT code, against 3.03 from our DFT code alone.", "G₀W₀ was repeated only on a coarser k-mesh and with the smaller bases, with no estimate of the repeat's own error. The corrections for finer meshes and for the largest basis are our DFT code's in both results, and are unchecked."]}, "run_times": {"this_calculation": ["VASP, G₀W₀@r²SCAN quasiparticle energies with their ground state, 3 runs (10 atoms): from 6.6 min (4 k-points, 688 bands, 100 eV screening cutoff) to 12 min (2×2×2 k-mesh, 688 bands, 100 eV screening cutoff) on 16 vCPUs (AMD EPYC), summing to 25 min.", "VASP, G₀W₀@r²SCAN quasiparticle energies with their ground state (10 atoms, 4 k-points, 1,440 bands, 165 eV screening cutoff): 5.4 min on 60 vCPUs (Intel Xeon).", "Together these used 12 vCPU-hours."]}}